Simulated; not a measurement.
{"series": "A free film of tetragonal (P4₂/nmc) Hf0.5Zr0.5O2 with (001) faces, 8 layers of cations thick, at its crystal's own lattice, with both faces ended alike", "what_changes": "the ending", "about": "These values are gathered from the members' own records, and the series may have further members that aren't given here. A pair of members is compared in the methods that have both. The methods disagree on it if two put it in opposite orders, each by more than any stated margin, and it's otherwise too close to tell if one is within that margin. Signs are counted likewise. A percentage is null where the mean size is within the margin. Agreement between methods doesn't show that they're right.", "quantities": [{"quantity": "the film's gap, in eV", "methods_and_checks": [{"for": ["bare"], "about": "Single points, in VASP unless another code is named, on r²SCAN+rVV10 structures that the learned potential PET-MAD searched, at 0 K with static nuclei. One-shot HSE06 is HSE06's energy and levels on r²SCAN+rVV10's orbitals, without self-consistency. The crystals' ionisation energies in HSE06, one-shot or self-consistent, against 9 from photoemission on oxides and GaN: 7% off on average (our mark is 10%), and 3 are too large in size; the changes between them are 71% off (mark 50%), and 24 of 27 go the right way. This missed our marks. A search with twice the effort, from another seed, found a lower form, by over 0.02 J/m², in 0 of 40 bare films that keep their phase. The largest gain was 0.00 J/m², or 0% of their mean surface energy. The records give the forms so found, but a film with no such start may have missed as much. One-shot gaps are wider than self-consistent ones by 10% in TiO2, 32% in CeO2, and within 5% of them in our other compounds that had both."}, {"for": ["2 × (H2O taken up) on each face"], "about": "Single points, in VASP unless another code is named, on r²SCAN+rVV10 structures that the learned potential PET-MAD searched, at 0 K with static nuclei. One-shot HSE06 is HSE06's energy and levels on r²SCAN+rVV10's orbitals, without self-consistency. The crystals' ionisation energies in HSE06, one-shot or self-consistent, against 9 from photoemission on oxides and GaN: 7% off on average (our mark is 10%), and 3 are too large in size; the changes between them are 71% off (mark 50%), and 24 of 27 go the right way. This missed our marks. A search with twice the effort, from another seed, found a lower form, by over 0.02 J/m², in 3 of 34 films with an ending or moved ions that keep their phase. The largest gain was 0.09 J/m², or 8% of their mean surface energy. The records give the forms so found, but a film with no such start may have missed as much. With hydrogen on the faces, the levels depend on which of several nearly tied arrangements is lowest. In 33 of our first 94 watered films with several forms, those within 0.1 eV of each other differed by over 0.5 eV in the vacuum's step, and by up to 1.9 eV, or 30% of an ionisation energy. One-shot gaps are wider than self-consistent ones by 10% in TiO2, 32% in CeO2, and within 5% of them in our other compounds that had both."}, {"for": ["2 × (O replaced by 2 F) on each face"], "about": "Single points, in VASP unless another code is named, on r²SCAN+rVV10 structures that the learned potential PET-MAD searched, at 0 K with static nuclei. One-shot HSE06 is HSE06's energy and levels on r²SCAN+rVV10's orbitals, without self-consistency. The crystals' ionisation energies in HSE06, one-shot or self-consistent, against 9 from photoemission on oxides and GaN: 7% off on average (our mark is 10%), and 3 are too large in size; the changes between them are 71% off (mark 50%), and 24 of 27 go the right way. This missed our marks. A search with twice the effort, from another seed, found a lower form, by over 0.02 J/m², in 3 of 34 films with an ending or moved ions that keep their phase. The largest gain was 0.09 J/m², or 8% of their mean surface energy. The records give the forms so found, but a film with no such start may have missed as much. One-shot gaps are wider than self-consistent ones by 10% in TiO2, 32% in CeO2, and within 5% of them in our other compounds that had both."}], "members": [{"member": "bare", "r²SCAN+rVV10": 4.07, "one-shot HSE06": 5.31, "HSE06": 5.19}, {"member": "2 × (H2O taken up) on each face", "note": "A film that we count as having left this phase is 0.39 J/m² lower in r²SCAN+rVV10. Any faces with which it leaves its phase are passed over, so its faces needn't be those that it has at other thicknesses. The lowest form with which it passes our marks differs from those of the like films of HfO2 and ZrO2.", "r²SCAN+rVV10": 4.52, "one-shot HSE06": 5.42, "HSE06": 5.23}, {"member": "2 × (O replaced by 2 F) on each face", "note": "A film that we count as having left this phase is 0.41 J/m² lower in r²SCAN+rVV10. Any faces with which it leaves its phase are passed over, so its faces needn't be those that it has at other thicknesses.", "r²SCAN+rVV10": 4.45, "one-shot HSE06": 5.77, "HSE06": 5.61}], "agreement": {"margin": 0.05, "all methods": {"on_each_member's_sign": {"agree": 3, "disagree": 0}, "on_each_pair's_order": {"agree": 1, "disagree": 1, "too_close_to_tell": 1}}, "one-shot HSE06 against r²SCAN+rVV10": {"on_each_member's_sign": {"agree": 3, "disagree": 0}, "on_each_pair's_order": {"agree": 2, "disagree": 1}, "mean_difference": 1.15, "mean_absolute_difference_as_percent_of_the_mean_size": 26.5, "mean_absolute_difference_in_changes_between_members_as_percent_of_their_mean_size": 93.3}, "HSE06 against r²SCAN+rVV10": {"on_each_member's_sign": {"agree": 3, "disagree": 0}, "on_each_pair's_order": {"agree": 1, "disagree": 1, "too_close_to_tell": 1}, "mean_difference": 0.997, "mean_absolute_difference_as_percent_of_the_mean_size": 22.9, "mean_absolute_difference_in_changes_between_members_as_percent_of_their_mean_size": 100.0}}}, {"quantity": "the crystal's ionisation energy through the film's faces, as their mean, in eV", "methods_and_checks": [{"for": ["bare"], "about": "Single points, in VASP unless another code is named, on r²SCAN+rVV10 structures that the learned potential PET-MAD searched, at 0 K with static nuclei. One-shot HSE06 is HSE06's energy and levels on r²SCAN+rVV10's orbitals, without self-consistency. The crystals' ionisation energies in HSE06, one-shot or self-consistent, against 9 from photoemission on oxides and GaN: 7% off on average (our mark is 10%), and 3 are too large in size; the changes between them are 71% off (mark 50%), and 24 of 27 go the right way. This missed our marks. A search with twice the effort, from another seed, found a lower form, by over 0.02 J/m², in 0 of 40 bare films that keep their phase. The largest gain was 0.00 J/m², or 0% of their mean surface energy. The records give the forms so found, but a film with no such start may have missed as much. One-shot gaps are wider than self-consistent ones by 10% in TiO2, 32% in CeO2, and within 5% of them in our other compounds that had both."}, {"for": ["2 × (H2O taken up) on each face"], "about": "Single points, in VASP unless another code is named, on r²SCAN+rVV10 structures that the learned potential PET-MAD searched, at 0 K with static nuclei. One-shot HSE06 is HSE06's energy and levels on r²SCAN+rVV10's orbitals, without self-consistency. The crystals' ionisation energies in HSE06, one-shot or self-consistent, against 9 from photoemission on oxides and GaN: 7% off on average (our mark is 10%), and 3 are too large in size; the changes between them are 71% off (mark 50%), and 24 of 27 go the right way. This missed our marks. A search with twice the effort, from another seed, found a lower form, by over 0.02 J/m², in 3 of 34 films with an ending or moved ions that keep their phase. The largest gain was 0.09 J/m², or 8% of their mean surface energy. The records give the forms so found, but a film with no such start may have missed as much. With hydrogen on the faces, the levels depend on which of several nearly tied arrangements is lowest. In 33 of our first 94 watered films with several forms, those within 0.1 eV of each other differed by over 0.5 eV in the vacuum's step, and by up to 1.9 eV, or 30% of an ionisation energy. One-shot gaps are wider than self-consistent ones by 10% in TiO2, 32% in CeO2, and within 5% of them in our other compounds that had both."}, {"for": ["2 × (O replaced by 2 F) on each face"], "about": "Single points, in VASP unless another code is named, on r²SCAN+rVV10 structures that the learned potential PET-MAD searched, at 0 K with static nuclei. One-shot HSE06 is HSE06's energy and levels on r²SCAN+rVV10's orbitals, without self-consistency. The crystals' ionisation energies in HSE06, one-shot or self-consistent, against 9 from photoemission on oxides and GaN: 7% off on average (our mark is 10%), and 3 are too large in size; the changes between them are 71% off (mark 50%), and 24 of 27 go the right way. This missed our marks. A search with twice the effort, from another seed, found a lower form, by over 0.02 J/m², in 3 of 34 films with an ending or moved ions that keep their phase. The largest gain was 0.09 J/m², or 8% of their mean surface energy. The records give the forms so found, but a film with no such start may have missed as much. One-shot gaps are wider than self-consistent ones by 10% in TiO2, 32% in CeO2, and within 5% of them in our other compounds that had both."}], "members": [{"member": "bare", "r²SCAN+rVV10": 8.25, "one-shot HSE06": 8.97, "HSE06": 8.98}, {"member": "2 × (H2O taken up) on each face", "note": "A film that we count as having left this phase is 0.39 J/m² lower in r²SCAN+rVV10. Any faces with which it leaves its phase are passed over, so its faces needn't be those that it has at other thicknesses. The lowest form with which it passes our marks differs from those of the like films of HfO2 and ZrO2.", "r²SCAN+rVV10": 5.82, "one-shot HSE06": 6.53, "HSE06": 6.5}, {"member": "2 × (O replaced by 2 F) on each face", "note": "A film that we count as having left this phase is 0.41 J/m² lower in r²SCAN+rVV10. Any faces with which it leaves its phase are passed over, so its faces needn't be those that it has at other thicknesses.", "r²SCAN+rVV10": 8.78, "one-shot HSE06": 9.49, "HSE06": 9.57}], "agreement": {"margin": 0.05, "all methods": {"on_each_member's_sign": {"agree": 3, "disagree": 0}, "on_each_pair's_order": {"agree": 3, "disagree": 0}}, "one-shot HSE06 against r²SCAN+rVV10": {"on_each_member's_sign": {"agree": 3, "disagree": 0}, "on_each_pair's_order": {"agree": 3, "disagree": 0}, "mean_difference": 0.713, "mean_absolute_difference_as_percent_of_the_mean_size": 9.4, "mean_absolute_difference_in_changes_between_members_as_percent_of_their_mean_size": 0.3}, "HSE06 against r²SCAN+rVV10": {"on_each_member's_sign": {"agree": 3, "disagree": 0}, "on_each_pair's_order": {"agree": 3, "disagree": 0}, "mean_difference": 0.733, "mean_absolute_difference_as_percent_of_the_mean_size": 9.6, "mean_absolute_difference_in_changes_between_members_as_percent_of_their_mean_size": 3.7}}}, {"quantity": "the mean surface stress, in N/m", "methods_and_checks": [{"for": ["bare"], "about": "Single points, in VASP unless another code is named, on r²SCAN+rVV10 structures that the learned potential PET-MAD searched, at 0 K with static nuclei. One-shot HSE06 is HSE06's energy and levels on r²SCAN+rVV10's orbitals, without self-consistency. It hasn't been checked against measurements. A search with twice the effort, from another seed, found a lower form, by over 0.02 J/m², in 0 of 40 bare films that keep their phase. The largest gain was 0.00 J/m², or 0% of their mean surface energy. The records give the forms so found, but a film with no such start may have missed as much."}, {"for": ["2 × (H2O taken up) on each face", "2 × (O replaced by 2 F) on each face"], "about": "Single points, in VASP unless another code is named, on r²SCAN+rVV10 structures that the learned potential PET-MAD searched, at 0 K with static nuclei. One-shot HSE06 is HSE06's energy and levels on r²SCAN+rVV10's orbitals, without self-consistency. It hasn't been checked against measurements. A search with twice the effort, from another seed, found a lower form, by over 0.02 J/m², in 3 of 34 films with an ending or moved ions that keep their phase. The largest gain was 0.09 J/m², or 8% of their mean surface energy. The records give the forms so found, but a film with no such start may have missed as much."}], "members": [{"member": "bare", "r²SCAN+rVV10": 2.15}, {"member": "2 × (H2O taken up) on each face", "note": "A film that we count as having left this phase is 0.39 J/m² lower in r²SCAN+rVV10. Any faces with which it leaves its phase are passed over, so its faces needn't be those that it has at other thicknesses. The lowest form with which it passes our marks differs from those of the like films of HfO2 and ZrO2.", "r²SCAN+rVV10": -1.57}, {"member": "2 × (O replaced by 2 F) on each face", "note": "A film that we count as having left this phase is 0.41 J/m² lower in r²SCAN+rVV10. Any faces with which it leaves its phase are passed over, so its faces needn't be those that it has at other thicknesses.", "r²SCAN+rVV10": -1.8}]}]}